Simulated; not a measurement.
{"formula": "Na2O2", "space_group": "P-62m", "property": "relaxed structure and ground state", "method": {"name": "LDA", "program": "dft", "in_general": "The crystal is relaxed with density functional theory in a plane-wave PAW code, using LDA, the local density approximation, with spin. DFT starts from a learned potential's guess (PET-MAD or PET-OMat) where that lies near the starting structure, and from the starting structure too where the guess goes far. A few collinear magnetic orders are tried wherever a moment survives, and the relaxation keeps the starting symmetry unless such an order lowers it. All this is at 0 K, for perfectly ordered crystals, without zero-point energy, spin–orbit coupling, a Hubbard U or long-range dispersion forces.", "caveats": ["Its PAW files were made for PBE, and in tests two programs' LDA formation energies typically differed by 0.01 eV per atom, and by 0.02 in oxides."]}, "notes": ["Its formula, as written here, counts as 2 formula units."], "values": {"volume_Å3_per_atom": 11.46, "density_g_per_cm3": 2.82, "formation_energy_eV_per_atom": -1.295, "band_gap_eV": 1.96, "least_direct_gap_eV": 2.47, "magnetic_order": "none"}, "structure": {"cell": {"a": 6.057, "c": 4.328}, "sites": [["Na", "3f", 0.2982, 0, 0], ["Na", "3g", 0.6322, 0, 0.5], ["O", "2e", 0, 0, 0.3281], ["O", "4h", "1/3", "2/3", 0.174]], "relaxed_in": "LDA", "starting_structure": "a measured one from the Crystallography Open Database", "before_relaxation": {"space_group": "P-62m", "cell": {"a": 6.22, "c": 4.47}, "sites": [["Na", "3f", 0.276, 0, 0], ["Na", "3g", 0.634, 0, 0.5], ["O", "2e", 0, 0, 0.333], ["O", "4h", "1/3", "2/3", 0.167]]}}, "measured": ["Measured at an unlisted temperature: a = 6.220 Å and c = 4.470 Å (Tallman et al., Journal of the American Chemical Society 79, 2979, 1957; COD 4124685). The relaxed volume is 8.2% smaller. In the measured cell, the relaxed fractional coordinates put every atom within 0.14 Å of its measured place."], "notes_on_the_results": {"notes": ["Relaxed Na₂O₂ (its formula unit is taken as NaO): space group P-62m, 12 atoms in the primitive cell, 11.46 Å³ per atom, 2.82 g/cm³", "Neighbours: Na1 has 6 O (4 at 2.26 and 2 at 2.30 Å). Na2 has 6 O (2 at 2.35 and 4 at 2.39 Å). O1 has 1 O at 1.49 Å and 6 Na (3 at 2.30 and 3 at 2.35 Å). O2 has 1 O at 1.51 Å and 6 Na (3 at 2.26 and 3 at 2.39 Å). The shortest Na–Na distance is 2.96 Å.", "DFT ends in this structure both from the starting structure and from a learned potential's guess.", "Formation energy: −1.295 eV per atom, from bcc Na (space group Im-3m) and O₂ molecules.", "Magnetism: no moments survive from a start with parallel spins.", "Band gap (LDA): 1.96 eV, indirect, from Γ to A. The least direct gap is 2.47 eV, at A."]}, "run_times": {"this_calculation": ["LDA single point, 3 runs (12 atoms): from 5 s (80 k-points, spin-polarised) to 6 s (324 k-points) on 4 vCPUs (AMD EPYC), summing to 17 s.", "LDA relaxation, 2 runs (12 atoms, 6 steps): 7 s (80 k-points) and 8 s (96 k-points) on 4 vCPUs (Intel Xeon).", "LDA single point with band energies, 2 runs (12 atoms, 96 k-points): 5 s (bands at 6 k-points) and 11 s (bands at 69 k-points) on 4 vCPUs (Intel Xeon).", "Together these used 3.2 vCPU-minutes."]}}